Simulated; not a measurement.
{"formula": "BaAl2As2O7", "space_group": "R32", "property": "Bader charges", "method": {"name": "r²SCAN, with Bader's analysis of the density", "program": "our DFT code", "known_error": "In our tests on over 100 crystals, our DFT code's and VASP's mean charges of an element differed by 0.01 e in the median, and by about 0.3 e at most, in perchlorates, where our DFT code's match a calculation with all the electrons."}, "notes": ["Sites are numbered by element in the order of the structure's list, and are given only where an element's atoms differ by 0.05 e or more.", "A Bader charge is not an oxidation state: in a salt it's usually smaller, and in an alloy it also counts how the atoms share the space.", "Our own script averages the atoms' charges, and gives any maximum of the density on a bond between two like atoms of a non-metal or metalloid to those atoms.", "The remaining notes are on the crystal's structure and ground state.", "The gap in r²SCAN is typically 20 to 30% too narrow, by our tests."], "structure": {"cell": {"a": 5.304, "c": 24.217}, "sites": [["Ba", "3a", 0, 0, 0], ["Al", "6c", 0, 0, 0.4301], ["As", "6c", 0, 0, 0.2277], ["O", "3b", 0, 0, 0.5], ["O", "18f", 0.0112, 0.579, 0.9319]], "relaxed_in": "r²SCAN", "starting_structure": "a calculated one, made by putting other elements into a structure from the Materials Project or the Crystallography Open Database and relaxing it with the learned potential PET-OMat"}, "values": {"mean_charges_e": {"Ba": 1.71, "Al": 2.57, "As": 1.77, "O": -1.48}, "charges_of_unlike_sites_e": {"O1": -1.7, "O2": -1.45}, "mean_basin_volumes_Å3": {"Ba": 26.0, "Al": 3.5, "As": 20.0, "O": 17.6}}, "ground_state": {"method": "r²SCAN", "program": "our DFT code", "energy_above_hull_meV_per_atom": 0, "magnetic_order": "none"}, "run_times": {"this_property": ["Our DFT code, r²SCAN single point with Bader charges (12 atoms, 196 k-points): 16 s on 4 vCPUs (AMD EPYC)."]}}